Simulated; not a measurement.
{"formula": "NaAuS3", "space_group": "C2/c", "property": "band gap", "method": {"name": "HSE06, without phonons or spin–orbit coupling, but for the values that name the coupling", "program": "dft", "known_error": "In our tests on 150 semiconductors to which it gave 1 to 4 eV, HSE06 missed the measured gap by 0.3 eV on average, and was up to about 1 eV too narrow in ionic ones."}, "notes": ["HSE06's band edges were sought on its k-mesh, at points where the ground state's bands lie at or near their edges, and where its own levels pointed to a narrower gap. So a place that symmetry doesn't fix is usually taken from those bands, and is only rough.", "The change that spin–orbit coupling makes to the gap is from HSE06 made self-consistent with it.", "Coordinates of k are in the reciprocal axes of the conventional cell."], "values": {"band_gap_eV": 2.33, "gap_type": "indirect", "valence_top_at": "Γ", "conduction_bottom_at": "near k = (0.5, 0, −0.2)", "least_direct_gap_eV": 2.73, "least_direct_gap_at": "near k = (0.53, 0, −0.2)", "band_gap_with_spin_orbit_eV": 2.32, "least_direct_gap_with_spin_orbit_eV": 2.7}, "structure": {"cell": {"a": 6.567, "b": 10.694, "c": 6.92, "beta": 95.12}, "sites": [["Na", "4e", 0, 0.14, 0.25], ["Au", "4e", 0, 0.4229, 0.25], ["S", "4e", 0, 0.8035, 0.25], ["S", "8f", 0.2098, 0.08, 0.9108]], "relaxed_in": "r²SCAN", "starting_structure": "a calculated one from the Open Quantum Materials Database"}, "ground_state": {"method": "r²SCAN", "program": "dft", "energy_above_hull_meV_per_atom": 80, "band_gap_eV": 1.67, "band_gap_with_spin_orbit_eV": 1.66, "magnetic_order": "none"}, "run_times": {"this_property": ["HSE06 single point with band energies, 2 runs (10 atoms): 15 s (3×3×3 k-mesh, bands at 2 k-points) and 17 s (45 k-points, bands at 8 k-points) on 16 vCPUs (Intel Xeon).", "HSE06+SOC single point with band energies (10 atoms, 3×3×3 k-mesh, bands at 2 k-points): 2.0 min on 16 vCPUs (Intel Xeon).", "Together these used 41 vCPU-minutes."]}}